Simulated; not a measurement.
{"step": "CH3OH* → CH3O* + H*", "face": "Co(0001)", "about": "Part of a network of reactions for the thermal atomic layer deposition of Co on itself. The slab was cut from the crystal at rev-vdW-DF2's lattice (a = 2.478, c = 4.003 Å), and is 6.0 Å thick, with its lowest 50% of atoms held. It's a magnet in rev-vdW-DF2, with up to 1.7 μB on an atom, and the learned potentials that proposed its structures take no spin. In rev-vdW-DF2's tests of this slab with Cl, CO and an adatom, a finer k-mesh than the energies' moved an energy of adsorption by up to 0.02 eV (1.2%), a wider cell (where the site was the same) by 0.01 eV (0.7%), and more held layers by 0.02 eV (0.9%), where the percentages are of those energies' mean size. r²SCAN+rVV10 makes the clean slab a stronger magnet than rev-vdW-DF2 does (1.80 μB an atom against 1.67), and can stand apart on it: counted from CH₄ and H₂, it puts a C atom 0.67 eV higher, against at most 0.13 on the pure metals without spin.", "method": "Plane-wave PAW DFT in our DFT code. rev-vdW-DF2 made the structures and vibrations, from starts that learned potentials proposed, and r²SCAN+rVV10, optB88-vdW and RPBE are single points on those structures. optB88-vdW is close kin to rev-vdW-DF2, so their agreement shows little, and RPBE has no dispersion, so it binds large fragments too weakly. A star marks what is adsorbed. Each fragment is alone in its cell on a clean face, where a film that grows is crowded and rough. Energies are electronic, with no zero-point energy unless they say so. The slab is Co64, with its lowest 32 atoms held, in a cell of 0.85 nm² by 22.5 Å, with a dipole correction. Its k-mesh is 2×2 shifted for structures and 3×3 shifted for energies, which are extrapolated from a Gaussian smearing of 0.2 eV. Each energy had a search for lower electronic states. rev-vdW-DF2's also tested for a magnet, and the other methods have spin only where it found one. Wavenumbers are with the slab held still, so by the reduced mass the stretch of a bond to one of its atoms is too low, by up to about half where that atom is much the lighter. Reactants and products are each at their lowest found, and apart, from runs that aren't among those timed here. Free molecules and solids were relaxed in rev-vdW-DF2 too, in cells and meshes of their own, and each method has one cutoff for them and the slab. Atoms count as bonded within 1.22 times the sum of their covalent radii plus 0.1 Å, and hollows of different stacking aren't told apart.", "search": "The learned potential PET-MAD began 18 scans and 40 guesses with the bonds half made, and refined the lowest, which it also tried at 24 other places. Another learned potential climbed from 32 copies of the lowest tops. DFT tried 4 of the lowest paths, and a lower one may exist. Moves between sites and conformers are taken to be faster than the step. One calculator jumped between all these structures, which is the likely cause of any warning on its trajectory's energy.", "known_errors": ["Against 15 barriers of small molecules on Ru, Rh, Ir and NiAl, derived from measurements (three are those of functionals that match molecular beams, one of them RPBE), the mean absolute error was 0.41 eV (46% of the mean size) in rev-vdW-DF2, 0.50 (55%) in r²SCAN+rVV10, 0.35 (39%) in optB88-vdW and 0.16 (18%) in RPBE. On average rev-vdW-DF2 put the 7 from the gas 0.56 eV (77%) too low, the 5 splittings on the surface 0.29 eV (31%) too low and the 3 recombinations 0.28 eV (22%) too high. In rev-vdW-DF2, 29 differences between them of over 0.2 eV (0.87 on average) were 58% off, and 86% had the right sign. So rev-vdW-DF2 missed our pass mark (0.2 eV and 25%, with differences under 50% off and 85% right in sign). RPBE met it. Trends between faces are barely tested. No measured case had a halogen, a precursor or a large ligand, or was on Mo or a silicide.", "A random 162 steps were searched again on PET-MAD alone, about three times as hard and from another seed. In rev-vdW-DF2 its top was over 0.1 eV lower (about 14% of a typical barrier) in 24, and that much higher in 11. Only 10 of the lower ones were converged saddles that lead to the products, and those were at most 0.5 eV lower.", "As a test of the program alone, VASP made r²SCAN+rVV10 single points on the same structures for 1099 steps of smaller fragments without spin. Its barriers differed from our DFT code's by a mean 0.004 eV (0.6% of their mean size), and by at most 0.03."], "outcome": "The top is a saddle that was converged on DFT's forces, with a negative curvature along its mode. DFT relaxations from its two sides gave the structures before and after it. Those could stop at 0.05 eV/Å, so either may be a shelf and no true minimum.", "top_above_the_reactants_eV": {"rev-vdW-DF2": 0.79, "r²SCAN+rVV10": 0.79, "optB88-vdW": 0.85, "RPBE": 0.97, "range": "0.18 eV, 21% of their mean size (0.06 eV without RPBE)"}, "top_above_the_free_molecule_eV": {"rev-vdW-DF2": 0.22, "r²SCAN+rVV10": 0.09, "optB88-vdW": 0.23, "RPBE": 0.97, "range": "0.88 eV, 233% of their mean size (0.14 eV without RPBE)", "signs": "agree"}, "reaction_energy_eV": {"rev-vdW-DF2": -0.81, "r²SCAN+rVV10": -1.05, "optB88-vdW": -0.78, "RPBE": -0.53, "range": "0.52 eV, 66% of their mean size (0.27 eV without RPBE)", "signs": "agree"}, "rates": {"about": "By transition-state theory, at kT/h over the highest in free energy of the top and the two sides, with no tunnelling, diffusion or count of equivalent paths. Where two fragments meet, a constant is per site, and is to be multiplied by both coverages. The adsorbate's atoms vibrate harmonically on a rigid slab, with imaginary modes and those under 50 cm⁻¹ raised to that, which understates the entropy of what is loosely bound.", "°C": [200, 300, 400], "forward": {"rev-vdW-DF2_zero_point_change_to_the_top_eV": -0.21, "rev-vdW-DF2_prefactor_over_the_top_at_300_°C_per_s": "5.6e+12", "log10_rate_constant_per_s": {"rev-vdW-DF2": [6.4, 7.6, 8.4], "r²SCAN+rVV10": [6.5, 7.6, 8.4], "optB88-vdW": [5.9, 7.1, 8.0], "RPBE": [4.6, 6.1, 7.1], "range": [1.9, 1.5, 1.3], "range_without_RPBE": [0.6, 0.5, 0.4]}}, "backward": {"rev-vdW-DF2_zero_point_change_to_the_top_eV": -0.1, "rev-vdW-DF2_prefactor_over_the_top_at_300_°C_per_s": "8.6e+13", "log10_rate_constant_per_s": {"rev-vdW-DF2": [-2.2, 0.7, 2.7], "r²SCAN+rVV10": [-4.8, -1.4, 0.9], "optB88-vdW": [-2.5, 0.5, 2.6], "RPBE": [-1.1, 1.6, 3.6], "range": [3.7, 3.0, 2.7], "range_without_RPBE": [2.6, 2.1, 1.8]}}, "from_the_gas": {"about": "Of an ideal gas that is trapped at every collision, and then either leaves or takes this step, on 15 sites a nm².", "collisions_per_site_and_s_at_10_Pa": [14000.0, 13000.0, 12000.0], "log10_chance_per_collision": {"rev-vdW-DF2": [-4.0, -3.7, -3.5], "r²SCAN+rVV10": [-2.6, -2.6, -2.5], "optB88-vdW": [-4.1, -3.8, -3.6], "RPBE": [-11.9, -10.3, -9.1], "range": [9.3, 7.7, 6.6], "range_without_RPBE": [1.5, 1.2, 1.1]}}}, "in_rev-vdW-DF2": {"apart": {"CH3OH*": "O to 1 Co", "CH3O*": "O to 3 Co", "H*": "H to 3 Co"}, "along_the_path": {"before": {"eV_against_the_top_on_the_structures_mesh": -0.78, "parting_O5–H6_Å": 0.98, "bonded": "O to 1 Co"}, "top": {"eV_against_the_top_on_the_structures_mesh": 0.0, "parting_O5–H6_Å": 1.3, "bonded": "O to 2 Co"}, "after": {"eV_against_the_top_on_the_structures_mesh": -1.45, "parting_O5–H6_Å": 2.7, "bonded": "O to 3 Co; H to 3 Co"}}, "at_the_top": {"bonds_to_the_slab_Å": {"O5–Co(s)": [2.12, 2.15]}, "own_bonds_Å": {"C1–H2": 1.1, "C1–H3": 1.1, "C1–H4": 1.1, "C1–O5": 1.45}, "bader_charge_e": -0.35, "bader_charges_e": {"C1": 0.45, "H2": 0.03, "H3": 0.03, "H4": 0.03, "O5": -1.03, "H6": 0.15}, "work_function_eV": {"clean": 5.21, "with_it": 4.51}, "d_band_centre_of_the_bonded_atoms_when_clean_eV": -1.39, "moment_of_the_cell_μB": {"clean": 106.89, "with_it": 106.64}, "largest_move_of_a_slab_atom_Å": 0.1, "wavenumbers_cm-1": "1260i 51 80 95 177 216 271 593 931 1095 1111 1198 1401 1427 1436 2935 3015 3020", "structure_Å": "C1 0.00 0.00 3.06; H2 -1.00 -0.28 3.43; H3 0.78 -0.48 3.67; H4 0.11 1.09 3.09; O5 0.14 -0.45 1.69; H6 -0.78 -1.24 1.25; Co(s) 1.48 0.07 0.09; Co(s) -1.01 0.13 0.01"}}, "notes": ["No barrier was sought between the gas and its adsorbed state."], "run_times": ["a search for a fragment's poses with the learned potential PET-MAD (70 atoms): 255 s on 16 vCPUs (Intel Xeon).", "a search for a step's saddles with the learned potential PET-MAD (70 atoms): 1,135 s on 16 vCPUs (Intel Xeon).", "rev-vdW-DF2 search for a saddle and its ends in our DFT code, with the learned potential PET-MAD choosing the steps, 2 runs (70 atoms): 1,282 to 1,736 s each on 16 vCPUs (AMD EPYC, Intel Xeon).", "rev-vdW-DF2 relaxation of a slab in our DFT code (64 atoms): 82 s on 16 vCPUs (Intel Xeon).", "rev-vdW-DF2 single point on a slab in our DFT code, with a search for lower electronic states, 3 runs (64 to 70 atoms): 138 to 813 s each on 16 vCPUs (Intel Xeon).", "r²SCAN+rVV10 single point on a slab in our DFT code, with a search for lower electronic states, 2 runs (64 to 70 atoms): 241 to 288 s each on 16 vCPUs (AMD EPYC).", "optB88-vdW single point on a slab in our DFT code, with a search for lower electronic states, 2 runs (64 to 70 atoms): 277 to 305 s each on 16 vCPUs (AMD EPYC, Intel Xeon).", "RPBE single point on a slab in our DFT code, with a search for lower electronic states, 2 runs (64 to 70 atoms): 124 to 178 s each on 16 vCPUs (AMD EPYC, Intel Xeon).", "searches for saddles and their ends with a learned potential, and not DFT (70 atoms): 11 s on one shared H100.", "rev-vdW-DF2 force constants of an adsorbate by finite differences in our DFT code (70 atoms): 2,673 s on 16 vCPUs (Intel Xeon)."]}